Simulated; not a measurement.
{"formula": "Fr3Ce(PO4)2", "space_group": "P-3m1", "property": "electric field gradients and quadrupole couplings", "method": {"name": "r²SCAN+U (U = 1 eV on Ce)", "program": "dft", "known_error": "In our tests on 74 crystals, none a known magnet or with a U, 83 quadrupole couplings lay typically 10% from the measured ones, but small ones can be far off, and in four salts with nearly degenerate d orbitals Fe's Mössbauer splittings were mostly 1.6 to 3 times too large."}, "notes": ["The gradients are for atoms at rest. Vzz is the tensor's principal value of largest size. A coupling is the size of eQVzz/h, for the isotope's tabulated quadrupole moment Q (Stone, IAEA, INDC(NDS)-0833, 2021). A site's number counts its element's sites in the structure's order.", "Spin–orbit coupling is left out, which can move the gradients at and beside Ce. In our tests it moved some heavy elements' by next to nothing, and Bi's in Bi₂Se₃ by over half.", "We haven't compared a gradient at Fr1 and Fr2 with measurement, so the known error doesn't cover it.", "The gradients are those of the magnetic state, whose order, uneven filling of the orbitals or slight distortion can give a site a gradient or an asymmetry that the structure's symmetry forbids. Where it makes a site's atoms differ, the largest is given. An NQR line leaves out the hyperfine field of that order, which would split it.", "The remaining notes are on the crystal's structure and ground state.", "Nearly all the compounds of Fr from which the hull is built are copies of like elements' compounds, so a missing competing phase is likelier than usual.", "In our tests on UO₂, CeO₂ and CeF₃, the gap in r²SCAN+U was about 1 to 3 eV too narrow (against the measured gaps in Chen and Kaltsoyannis, J. Phys. Chem. C 126, 11426, 2022; Lukens et al., Chemical Science, 2023; and Itoh et al., Journal of Luminescence, 2009).", "r²SCAN+U can choose the wrong magnetic order, or give one to a crystal that really has none."], "caution": "The crystal's structure or ground state is in some doubt; see the notes after the results.", "structure": {"cell": {"a": 5.982, "c": 8.738}, "sites": [["Fr", "1a", 0, 0, 0], ["Fr", "2d", "1/3", "2/3", 0.2324], ["Ce", "1b", 0, 0, 0.5], ["P", "2d", "1/3", "2/3", 0.7119], ["O", "2d", "1/3", "2/3", 0.8864], ["O", "6i", 0.192, 0.808, 0.6513]], "relaxed_in": "r²SCAN+U (U = 1 eV on Ce)", "starting_structure": "a guess, made by putting other elements into another crystal's structure, with its cell estimated from like compounds, by learned potentials and a fit to DFT's volumes"}, "values": {"sites": {"Fr1": {"Vzz_1e21_V_per_m2": 3.23, "asymmetry": 0.0}, "Fr2": {"Vzz_1e21_V_per_m2": 1.56, "asymmetry": 0.0}, "Ce": {"Vzz_1e21_V_per_m2": null}, "P": {"Vzz_1e21_V_per_m2": -1.89, "asymmetry": 0.0}, "O1": {"Vzz_1e21_V_per_m2": 7.52, "asymmetry": 0.0, "Vzz_axis": "along c (towards a neighbouring P)", "isotope": "17O", "quadrupole_coupling_size_MHz": 4.66, "highest_NQR_line_MHz": 1.4}, "O2": {"Vzz_1e21_V_per_m2": 8.63, "asymmetry": 0.01, "Vzz_axis": "towards a neighbouring P", "isotope": "17O", "quadrupole_coupling_size_MHz": 5.34, "highest_NQR_line_MHz": 1.6}}}, "ground_state": {"method": "r²SCAN+U", "program": "dft", "energy_above_hull_meV_per_atom": 0, "magnetic_order": "ferromagnetic", "kind_of_order_is_decided_in_this_method": false}, "notes_on_the_results": {"notes": ["In 10²¹ V/m², Vzz comes out as +8.09 (asymmetry 0.00) at Ce. That isn't given as a value, since the f shell may be partly filled, and this calculation can't be relied on for which of its orbitals are filled.", "By Löwdin's projections, O1's p orbital along the axis of Vzz holds 1.60 electrons, and the two across it 1.80 each on average; O2's p orbital along the axis of Vzz holds 1.55 electrons, and the two across it 1.79 each on average. These counts move charge from anions to cations, so they compare only between sites with like neighbours, and to about 0.03 electron. In our tests such counts followed large changes of a gradient, but not always those of about 10%.", "The remaining notes are on the crystal's structure and ground state.", "The magnetic order is undecided, since the lowest states are too close to rank with confidence.", "The electrons with a U may settle in several states, and this is the lowest that a search found in this cell."]}, "run_times": {"this_property": ["r²SCAN+U single point with electric field gradients (14 atoms, 288 k-points, spin-polarised): 37 s on 16 vCPUs (Intel Xeon).", "r²SCAN+U single point (14 atoms, 288 k-points, spin-polarised): 46 s on 16 vCPUs (Intel Xeon).", "Together these used 22 vCPU-minutes."]}}